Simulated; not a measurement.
{"formula": "Rb3BP2", "space_group": "C2/c", "property": "surface energy and band edges", "of": {"face": "(0 0 1)", "termination": "Rb, with P at 1.13 Å beneath it as cut"}, "method": {"name": "r²SCAN+rVV10 on a slab, with HSE06 for the band edges that are marked so", "program": "dft", "known_error": "In our tests on ten faces, ionisation energies were on average 0.4 eV off in HSE06 and 0.8 in r²SCAN, and up to 1.1 and 1.7 too low (MgO), and seven faces' affinities 0.3 and 0.4 eV off on average, and up to 0.9 and 1.2; the surface energy is untested."}, "notes": ["The band edges are the crystal's own, and leave out the face's states in the gap.", "The slab is bare and stoichiometric. A learned potential (PET-OMat) chose its cut and starting positions, from which r²SCAN+rVV10 relaxed it, with its middle held. A reconstruction may have been missed.", "The remaining notes are on the crystal's structure and ground state.", "The gap in r²SCAN+rVV10 is typically 20 to 30% too narrow, by our tests."], "caution": "Some of these results are doubtful; see the notes after them.", "structure": {"cell": {"a": 9.472, "b": 9.154, "c": 9.412, "beta": 110.79}, "sites": [["Rb", "4e", 0, 0.1545, 0.25], ["Rb", "8f", 0.2069, 0.4493, 0.9836], ["B", "4e", 0, 0.7829, 0.25], ["P", "8f", 0.1221, 0.22, 0.6447]], "relaxed_in": "r²SCAN+rVV10", "starting_structure": "a measured one from the Crystallography Open Database", "slab": {"atoms": 36, "thickness_A": 26.4, "surface_cell": {"a": 6.59, "b": 6.59, "gamma": 92.0}}}, "values": {"surface_energy_J_per_m2": 0.34, "ionisation_energy_eV": 2.33, "electron_affinity_eV": 0.28, "ionisation_energy_hse06_eV": 2.54, "electron_affinity_hse06_eV": 0.11, "gap_at_face_eV": 1.56, "empty_surface_states_below_conduction_bottom_eV": 0.49, "tensile_surface_stress_averaged_over_directions_N_per_m": 0.2, "outer_atoms_move_out_from_slab_middle_A": {"Rb": -0.14}}, "ground_state": {"method": "r²SCAN+rVV10", "program": "dft", "energy_above_hull_meV_per_atom": 0, "magnetic_order": "none"}, "notes_on_the_results": {"notes": ["The lowest of the face's empty states lies only 0.77 eV under the vacuum level, and so may reach well outside the face.", "The cut breaks 13.8 Rb–P (3.53 to 3.64 Å) and 4.6 Rb–B (3.37 Å) bonds per nm², besides 9.2 Rb–Rb (3.55 to 4.15 Å) and 4.6 Rb–P (3.99 Å) contacts, for the two new faces together."]}, "run_times": {"this_property": ["The learned potential PET-OMat, first guess at the structure, which DFT may not use (12 atoms): 9 s on 4 vCPUs (AMD EPYC).", "The learned potential PET-OMat, screening and relaxations of candidate slabs, 3 runs (at most 128 atoms): from 39 s (1 face) to 5.3 min (16 faces) on 16 vCPUs, summing to 6.7 min.", "r²SCAN+rVV10 relaxation in a fixed cell (24 atoms, 6 k-points, cell with vacuum, 5 steps): 26 s on 4 vCPUs (AMD EPYC 9R45).", "r²SCAN+rVV10 single point, 4 runs: from 8 s (12 atoms, 48 k-points) to 32 s (24 atoms, 8 k-points, cell with vacuum) on 4 vCPUs, summing to 59 s.", "r²SCAN+rVV10 relaxation in a fixed cell, 6 runs (cell with vacuum): from 9 s (24 atoms, 9 k-points, 5 steps) to 38 s (36 atoms, 6 k-points, 5 steps) on 16 vCPUs, summing to 2.1 min.", "r²SCAN+rVV10 single point, 6 runs (cell with vacuum): from 6 s (24 atoms, 12 k-points) to 57 s (36 atoms, 12 k-points) on 16 vCPUs, summing to 2.7 min.", "r²SCAN+rVV10 single point, 3 runs (24 atoms, 4 k-points, cell with vacuum): 26 to 31 s each on 4 vCPUs (Intel Xeon), summing to 85 s.", "r²SCAN+rVV10 single point with band energies, 3 runs (36 atoms, cell with vacuum): from 37 s (12 k-points, bands at 17 k-points) to 55 s (16 k-points, bands at 20 k-points) on 16 vCPUs (Intel Xeon), summing to 2.4 min.", "r²SCAN+rVV10 single point with band energies, 2 runs (12 atoms, 30 k-points, bands at 1 k-point): 9 s each on 4 vCPUs (Intel Xeon).", "HSE06 single point with band energies (12 atoms, 30 k-points, bands at 4 k-points): 18 s on 16 vCPUs (Intel Xeon).", "HSE06 single point, 3 runs (24 atoms, 4 k-points, cell with vacuum): 15 to 36 s each on 16 vCPUs, summing to 78 s.", "Together these used 4.4 vCPU-hours.", "These runs were for 4 cuts of its faces together."]}}